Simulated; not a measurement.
{"formula": "BaSrGa4", "space_group": "P6/mmm", "property": "Bader charges", "method": {"name": "r²SCAN, with Bader's analysis of the density", "program": "our DFT code", "known_error": "In our tests on over 100 crystals, our DFT code's and VASP's mean charges of an element differed by 0.01 e in the median, and by about 0.3 e at most, in perchlorates, where our DFT code's match a calculation with all the electrons."}, "notes": ["A Bader charge is not an oxidation state: in a salt it's usually smaller, and in an alloy it also counts how the atoms share the space.", "Our own script averages the atoms' charges, and gives any maximum of the density on a bond between two like atoms of a non-metal or metalloid to those atoms.", "Electrons between the atoms, as in an electride, count as an atom's unless the density has a maximum there."], "values": {"mean_charges_e": {"Ba": 1.22, "Sr": 1.39, "Ga": -0.65}, "mean_basin_volumes_Å3": {"Ba": 29.7, "Sr": 21.1, "Ga": 28.2}}, "structure": {"cell": {"a": 4.357, "c": 9.943}, "sites": [["Ba", "1a", 0, 0, 0], ["Sr", "1b", 0, 0, 0.5], ["Ga", "4h", "1/3", "2/3", 0.26]], "relaxed_in": "r²SCAN", "starting_structure": "a calculated one from the Materials Project"}, "ground_state": {"method": "r²SCAN", "program": "our DFT code", "energy_above_hull_meV_per_atom": 2, "magnetic_order": "none"}, "run_times": {"this_property": ["Our DFT code, r²SCAN single point with Bader charges (6 atoms, 720 k-points): 13 s on 4 vCPUs (AMD EPYC)."]}}